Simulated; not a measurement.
{"formula": "GeOSe", "space_group": "Cc", "property": "orbital make-up of the electronic states", "method": {"name": "r²SCAN, with Löwdin's projections of the states", "program": "our DFT code", "known_error": "In our tests on 61 crystals, our DFT code and VASP agreed within 0.05 eV on a centre and 1 point on a share nine times in ten, but another choice of orbitals often changes a share by 10 to 60% of itself, and typically moves a centre by 0.1 eV, or by 0.3 for an early metal's d and 0.7 for a metal's p."}, "notes": ["Our DFT code projects the states on free atoms' orbitals, made orthogonal by Löwdin's method, and our own script averages over energy, so counts and shares are approximate.", "A shell's centre is the mean energy of the middle 80% of its filled states, over all its element's atoms, and its marks are the means around their 10% and 90% points. Its count includes its share of the bonds, so a formally empty shell has one too.", "What a shell has below the lowest energy that is counted, as in the 2s bands of N, O and F, is left out, so its count can be short.", "Energies are from the valence-band top, and states are counted down to −12 eV, or −17 for Ge 4s. A shell may have gaps between its marks, so its centre is a mean and needn't be a level. Weight in a distant band can pull a mark far out, and the centre too.", "The shares of the highest filled and the lowest empty state are means over any states that are degenerate with them. Those within 0.3 eV can differ, since a flatter band nearby can outweigh that state.", "The rest of the states lies in shells that aren't named, such as most elements' outer s, or in no orbital, as between the atoms.", "These states are calculated without spin–orbit coupling, which would split Se 4p.", "The remaining notes are on the crystal's structure and ground state.", "The gap in r²SCAN is typically 20 to 30% too narrow, by our tests."], "values": {"filled_shells": {"Ge 4s": {"electrons_per_atom": 0.9, "centre_eV": -8.82, "lower_mark_eV": -13.4, "upper_mark_eV": -4.2}, "Ge 4p": {"electrons_per_atom": 1.3, "centre_eV": -4.42, "lower_mark_eV": -6.9, "upper_mark_eV": -1.7}, "O 2p": {"electrons_per_atom": 5.0, "centre_eV": -3.93, "lower_mark_eV": -7.8, "upper_mark_eV": -2.0}, "Se 4p": {"electrons_per_atom": 4.3, "centre_eV": -2.11, "lower_mark_eV": -5.5, "upper_mark_eV": -0.5}}, "shares_within_0.3_eV_of_the_valence_band_top_percent": {"Se 4p": 91, "O 2p": 3, "Ge 4p": 3, "Ge 4s": 1, "the rest": 3}, "shares_within_0.3_eV_of_the_conduction_band_bottom_percent": {"Ge 4s": 40, "Se 4p": 36, "O 2p": 10, "Ge 4p": 2, "the rest": 13}, "shares_of_the_highest_filled_state_percent": {"Se 4p": 95, "O 2p": 2, "Ge 4p": 1, "the rest": 2}, "shares_of_the_lowest_empty_state_percent": {"Ge 4s": 41, "Se 4p": 35, "O 2p": 9, "Ge 4p": 1, "the rest": 14}}, "structure": {"cell": {"a": 7.622, "b": 8.489, "c": 5.166, "beta": 126.58}, "sites": [["Ge", "4a", 0, 0.1114, 0], ["O", "4a", 0.0759, 0.0572, 0.7496], ["Se", "4a", 0.1181, 0.3605, 0.2353]], "relaxed_in": "r²SCAN", "starting_structure": "a calculated one from the Alexandria database"}, "ground_state": {"method": "r²SCAN", "program": "our DFT code", "energy_above_hull_meV_per_atom": 122, "magnetic_order": "none"}, "notes_on_the_results": {"notes": ["The remaining notes are on the crystal's structure and ground state.", "Another structure of this formula, one from Alexandria in space group P2_1/c, whose strongest bonds, judged by their lengths, form layers, lies 48 meV per atom below the crystal."]}, "run_times": {"this_property": ["Our DFT code, r²SCAN single point with density of states (6 atoms, 150 k-points, 1,694-point k-mesh for the density of states): 37 s on 16 vCPUs (Intel Xeon)."]}}